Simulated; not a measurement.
{"formula": "K4ICl3", "space_group": "Cmmm", "property": "band gap", "method": {"name": "HSE06, without phonons or spin–orbit coupling, but for the values that name the coupling", "program": "dft"}, "notes": ["The change that spin–orbit coupling makes to the gap is from HSE06 made self-consistent with it."], "structure": {"cell": {"a": 9.117, "b": 12.893, "c": 4.556}, "sites": [["K", "4g", 0.2294, 0, 0], ["K", "4j", 0, 0.2402, 0.5], ["I", "2c", 0.5, 0, 0.5], ["Cl", "2d", 0, 0, 0.5], ["Cl", "4e", 0.25, 0.25, 0]], "relaxed_in": "r²SCAN+rVV10", "starting_structure": "a calculated one from the Alexandria database"}, "values": {"band_gap_eV": 5.23, "gap_type": "direct", "valence_top_at": "Γ", "conduction_bottom_at": "Γ", "least_direct_gap_eV": 5.23, "band_gap_with_spin_orbit_eV": 5.03, "least_direct_gap_with_spin_orbit_eV": 5.03}, "ground_state": {"method": "r²SCAN+rVV10", "program": "dft", "energy_above_hull_meV_per_atom": 26, "band_gap_eV": 4.65, "band_gap_with_spin_orbit_eV": 4.47, "magnetic_order": "none"}, "notes_on_the_results": {"on_the_method": {"known_error": "In our tests on ten ionic halides to which it gave 4 to 6 eV, HSE06 was 1.1 to 2.6 eV narrower than the measured band gap."}}, "run_times": {"this_property": ["HSE06 single point with band energies (8 atoms, 16 k-points, bands at 1 k-point): 8 s on 16 vCPUs (Intel Xeon).", "HSE06 single point (8 atoms, 16 k-points): 9 s on 16 vCPUs (Intel Xeon).", "HSE06+SOC single point (8 atoms, 16 k-points): 35 s on 16 vCPUs (Intel Xeon).", "Together these used 14 vCPU-minutes."]}}